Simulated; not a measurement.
{"formula": "Cs3MnCl6", "space_group": "I4/mmm", "property": "magnetic ground state among collinear orders", "method": {"name": "r²SCAN+U+rVV10 (U = 1.7 eV on Mn)", "program": "dft", "known_error": "On oxides and halides with a U in our tests, it told rightly whether a magnet has a net moment or is an antiferromagnet in 158 of 184, missed measured ordered moments by 0.3 μB on average, and gave an order to 10 of 11 that really have none. Its competing phases and elements may have used any of our builds. Put on one zero, their energies agreed within 0.13 meV per atom in nine of ten, but about one magnetic run in fifty ended in another state."}, "notes": ["The moments are spins alone, and a site's is that within a sphere whose radius is about 0.4 of its atom's shortest bond.", "A label such as Cl1 counts that element's sites, in the structure's order.", "In our tests on five chlorides and bromides, the gap in r²SCAN with a U was up to 1.5 eV too narrow."], "caution": "Some of these results are doubtful; see the notes after them.", "values": {"magnetic_order": "antiferromagnetic", "kind_of_order_is_decided_in_this_method": true, "net_moment_μB_per_formula_unit": 0.0, "site_moments_μB": {"Mn": [3.74, -3.74], "Cl1": [0.04, -0.04], "Cl2": [0.03, -0.03]}, "list_of_orders": [{"order": "the ground state's order (spins opposed in all of the Mn–Mn pairs at 7.50 Å and half at 8.15 Å)", "energy_meV_per_magnetic_atom": -4.9}, {"order": "spins opposed in half of the Mn–Mn pairs at 7.50 Å and half at 8.15 Å", "energy_meV_per_magnetic_atom": -2.9}, {"order": "spins opposed in none of the Mn–Mn pairs at 7.50 Å and all at 8.15 Å", "energy_meV_per_magnetic_atom": 0.0}, {"order": "parallel spins", "energy_meV_per_magnetic_atom": 0}]}, "structure": {"cell": {"a": 7.498, "c": 12.375}, "sites": [["Cs", "2a", 0, 0, 0], ["Cs", "4d", 0, 0.5, 0.25], ["Mn", "2b", 0, 0, 0.5], ["Cl", "4e", 0, 0, 0.2737], ["Cl", "8j", 0.198, 0.5, 0]], "relaxed_in": "r²SCAN+U+rVV10 (U = 1.7 eV on Mn)", "starting_structure": "a calculated one from the Alexandria database"}, "ground_state": {"method": "r²SCAN+U+rVV10", "program": "dft", "energy_above_hull_meV_per_atom": 77}, "notes_on_the_results": {"notes": ["By their coarse meshes of k-points, the list's energies can be several meV off.", "Spins are opposed in all of the Mn–Mn pairs at 7.50 Å and in half at 8.15 Å. The spins form alternating (110) layers, 5.3 Å apart. With its spins parallel, the net moment is 4.00 μB per formula unit, which counts the spin outside the spheres too.", "This is the lowest state found from four collinear starts. The list's distances and energies, per Mn, are from rougher runs with fewer k-points, on the structure relaxed from parallel spins. With the full k-points, and relaxed only where that promised a gain, this state lies 4.6 meV per Mn below parallel spins. Relaxing this order promised next to no gain, so its structure is the one to which the parallel start relaxed.", "The electrons with a U may settle in several states, and this is the lowest that a search found in this cell."]}}